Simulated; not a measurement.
{"formula": "YCuTe2", "space_group": "P3m1", "property": "point defect", "of": {"defect": "interstitial Cu"}, "method": {"name": "HSE06 supercell at one k-point, with the atoms held where r²SCAN+rVV10 left them after a search in PBEsol, and corrected for its size", "program": "VASP 6.6.1, with our DFT code for the band gap and the permittivities, and pydefect 0.10.1 for the correction"}, "notes": ["Charges from +3 to −1 were calculated, in a supercell of 48 atoms whose images lie 11.0 Å apart. There, at one mean-value k-point, away from Γ, VASP relaxed ten defect structures with PBEsol, and then, with r²SCAN+rVV10, the best at each charge that the defect held. A relaxation stops, often at its first step in the second functional, once it is predicted to gain under 4 meV more in the first or 8 meV in the second, and that gain is counted. One that runs out of steps may have up to 50 meV left. The size correction (after Kumagai and Oba) uses a static permittivity of 13.5 to 18.2 by axis.", "Where Cu has a partly filled d or f shell, its levels are less sure, since its structures and spins come from semilocal functionals, and a hybrid too can misplace such a shell.", "Only its likeliest places were calculated, so a lower one may have been missed. Only the nearest neighbours are listed, so longer bonds may be left out.", "A shallow level's depth isn't the hybrid's own, since the model takes its mass and permittivity from the study in r²SCAN.", "The remaining notes are on the crystal's structure and ground state.", "r²SCAN+rVV10 puts Cu's and Ag's filled d levels too high, so such a compound's gap is typically 0.6 to 1.1 eV too narrow, and can close.", "With spin–orbit coupling a gap in r²SCAN+rVV10 is usually too narrow, so it needn't be nearer the real one than the gap without."], "caution": "The crystal's structure or ground state is in some doubt; see the notes after the results.", "structure": {"cell": {"a": 4.323, "c": 6.856}, "sites": [["Y", "1a", 0, 0, 0], ["Cu", "1b", "1/3", "2/3", 0.3732], ["Te", "1b", "1/3", "2/3", 0.7523], ["Te", "1c", "2/3", "1/3", 0.2771]], "relaxed_in": "r²SCAN+rVV10", "starting_structure": "a calculated one from the Open Quantum Materials Database"}, "values": {"host_band_gap_eV": 1.13, "stable_charges": [1, 0], "transition_levels": [{"charges": "+1/0", "above_valence_band_eV": 1.1, "below_conduction_band_eV": 0.03, "kind": "shallow donor"}]}, "ground_state": {"method": "r²SCAN+rVV10", "program": "our DFT code", "energy_above_hull_meV_per_atom": 29, "magnetic_order": "none"}, "notes_on_the_results": {"notes": ["VASP then ran HSE06 on two of the defect's structures and on the perfect cell, with the atoms held. Those are the states that were stable in r²SCAN or might become so, with any other spin that lay lowest in PBEsol but that neither of the two could hold, and the hybrid hasn't tested any other charge. The valence-band top is the perfect cell's highest level, moved by r²SCAN's step from its k-point to the true top, and the gap of 1.1 eV is HSE06's by our DFT code. These values leave out spin–orbit coupling, which narrows the ground state's gap by 0.23 eV.", "As the Fermi level rises through the gap, the defect's charge goes from +1 to 0. (+1/0) is shallow: no deeper state of its electron was found, and a hydrogen-like model with a calculated band mass of 0.52 free-electron masses binds it by roughly 0.026 eV. No negative state was found to be stable in the gap.", "Counting from the valence-band top, the study from r²SCAN+rVV10's energies, in the same gap, has (+1/0) shallow, about 0.026 eV from the conduction-band bottom by a hydrogen-like model.", "At a charge of +1, it has 4 Te at 2.57 to 2.79 Å.", "The remaining notes are on the crystal's structure and ground state.", "Another structure of this formula, one from the Materials Project in space group P2/m, lies 7 meV per atom below the crystal."], "on_the_method": {"known_error": "This sort of defect wasn't checked systematically, but donors' levels deeper than 0.1 eV were 0.3 eV from measured ones on average, and anion vacancies' 0.5 eV."}}, "run_times": {"this_property": ["Our DFT code, r²SCAN single point, 2 runs (4 atoms): 6 s (108 k-points) and 9 s (450 k-points) on 4 vCPUs (AMD EPYC).", "Our DFT code, r²SCAN single point with band energies, 3 runs (4 atoms, 243 k-points): from 10 s (bands at 12 k-points) to 15 s (bands at 142 k-points) on 4 vCPUs (AMD EPYC), summing to 36 s.", "Our DFT code, HSE06 single point with band energies (4 atoms, 196 k-points, bands at 3 k-points): 43 s on 16 vCPUs (AMD EPYC).", "Our DFT code, HSE06 single point (4 atoms, 196 k-points): 27 s on 16 vCPUs (AMD EPYC).", "Our DFT code, r²SCAN single point with band energies (4 atoms, 240 k-points, bands at 4 k-points): 5 s on 4 vCPUs (AMD EPYC).", "Our DFT code, r²SCAN DFPT Γ-point phonons, permittivity and Born charges with their ground state (4 atoms, 196 k-points, 700-point k-mesh for the density and further k-points of its own for the field's response): 81 s on 4 vCPUs (AMD EPYC).", "pydefect, finite-size charge corrections, 11 runs: 2 to 3 s each on 4 vCPUs (Intel Xeon), summing to 23 s.", "Its runs, timed or not, include those on the perfect crystal, and the semilocal search for the defect's structures."]}}